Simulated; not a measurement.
{"formula": "Ac2SeSF2", "space_group": "P-3m1", "property": "orbital make-up of the electronic states", "method": {"name": "r²SCAN, with Löwdin's projections of the states", "program": "our DFT code", "known_error": "In our tests on 61 crystals, our DFT code and VASP agreed within 0.05 eV on a centre and 1 point on a share nine times in ten, but another choice of orbitals often changes a share by 10 to 60% of itself, and typically moves a centre by 0.1 eV, or by 0.3 for an early metal's d and 0.7 for a metal's p."}, "notes": ["Our DFT code projects the states on free atoms' orbitals, made orthogonal by Löwdin's method, and our own script averages over energy, so counts and shares are approximate.", "A shell's centre is the mean energy of the middle 80% of its filled states, over all its element's atoms, and its marks are the means around their 10% and 90% points. Its count includes its share of the bonds, so a formally empty shell has one too.", "What a shell has below the lowest energy that is counted, as in the 2s bands of N, O and F, is left out, so its count can be short.", "Energies are from the valence-band top, and states are counted down to −12 eV. A shell may have gaps between its marks, so its centre is a mean and needn't be a level. Weight in a distant band can pull a mark far out, and the centre too.", "The shares of the highest filled and the lowest empty state are means over any states that are degenerate with them. Those within 0.3 eV can differ, since a flatter band nearby can outweigh that state.", "The rest of the states lies in shells that aren't named, such as most elements' outer s, or in no orbital, as between the atoms. Most metals' empty p shells aren't projected on, so their neighbours' counts and shares take in part of that weight.", "The d shell of Ac is wide enough to take in part of the neighbours' states, so its weight in the filled states can be too high.", "The f shell of Ac is empty in the free atom, so its count is mixed in from other states, and its weight in the filled states depends much on the projection.", "r²SCAN puts the empty f levels of Ac too low, so their share of the lowest empty states can be too high.", "These states are calculated without spin–orbit coupling, which would split Se 4p.", "The remaining notes are on the crystal's structure and ground state.", "The gap in r²SCAN is typically 20 to 30% too narrow, by our tests.", "With spin–orbit coupling a gap in r²SCAN is usually too narrow, so it needn't be nearer the real one than the gap without."], "values": {"filled_shells": {"Ac 6d": {"electrons_per_atom": 1.3, "centre_eV": -3.28, "lower_mark_eV": -9.7, "upper_mark_eV": -0.8}, "Ac 5f": {"electrons_per_atom": 0.4, "centre_eV": -3.03, "lower_mark_eV": -9.2, "upper_mark_eV": -0.6}, "Se 4p": {"electrons_per_atom": 4.6, "centre_eV": -0.94, "lower_mark_eV": -1.8, "upper_mark_eV": -0.4}, "S 3p": {"electrons_per_atom": 4.6, "centre_eV": -1.26, "lower_mark_eV": -1.9, "upper_mark_eV": -0.6}, "F 2p": {"electrons_per_atom": 5.4, "centre_eV": -4.96, "lower_mark_eV": -5.4, "upper_mark_eV": -4.0}}, "shares_within_0.3_eV_of_the_valence_band_top_percent": {"Se 4p": 64, "S 3p": 17, "Ac 6d": 7, "F 2p": 5, "Ac 5f": 4, "the rest": 2}, "shares_within_0.3_eV_of_the_conduction_band_bottom_percent": {"Ac 6d": 76, "Ac 5f": 14, "Se 4p": 1, "S 3p": 1, "the rest": 9}, "shares_of_the_highest_filled_state_percent": {"Se 4p": 47, "S 3p": 40, "Ac 5f": 6, "F 2p": 5, "the rest": 2}, "shares_of_the_lowest_empty_state_percent": {"Ac 6d": 79, "Ac 5f": 12, "the rest": 9}}, "structure": {"cell": {"a": 4.35, "c": 8.2}, "sites": [["Ac", "2d", "1/3", "2/3", 0.2587], ["Se", "1a", 0, 0, 0], ["S", "1b", 0, 0, 0.5], ["F", "2d", "1/3", "2/3", 0.7389]], "relaxed_in": "r²SCAN", "starting_structure": "a calculated one from the Alexandria database"}, "ground_state": {"method": "r²SCAN", "program": "our DFT code", "energy_above_hull_meV_per_atom": 7, "magnetic_order": "none"}, "run_times": {"this_property": ["Our DFT code, r²SCAN single point with density of states (6 atoms, 147 k-points, 1,575-point k-mesh for the density of states): 35 s on 4 vCPUs (Intel Xeon)."]}}